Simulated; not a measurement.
{"material": "amorphous SiO₂/largely crystalline HfO₂ with an oxide layer of 50% Be and 50% Cs", "family": "dipole layers between amorphous silica and largely crystalline hafnia", "design": {"dopant": "Cs", "codopant": "Be", "share": 50}, "added_cations_1e14_per_cm2": {"Be": 3.63, "Cs": 3.63}, "method": "Learned potentials made this structure. NEP89 quenched the two films, and PET-MAD relaxed them, and then, with every mass set to 25 u, melted the middle of the stack at 5000 K, held it at 3200 K for 4.5 ps, cooled it to 1400 K in 9 ps and then to 100 K, and relaxed it. r²SCAN at 500 eV (PAW, Γ point, dipole correction) then relaxed it for up to 12 steps, towards 0.12 eV/Å. Atoms tagged 0 stayed where the potentials put them, and those tagged 2 moved as one body. The undoped stacks' and crystalline oxides' values were calculated beforehand in the DFT code, with the same PAW files. A threshold shift is the vacuum step of a blank, which is the same stack with a layer of HfO₂, less this stack's.", "check_against_measurements": "This method missed its check: for six elements, differences between mean shifts were 0.32 V off, where 0.25 was allowed and predicting no change gives 0.44. That supports a large change's direction, and not its size. The other quantities are unchecked. No measured shift was compared for Be. No measured shift was compared for Cs.", "limits": "There is no silicon channel, gate metal or fixed charge, and the layer was put at the interface by hand. The potentials have no explicit long-range electrostatics. PET-MAD's energies favour large dipoles more than r²SCAN's do, so it probably exaggerates differences between layers. The slab's free faces can set its gap. The melt's height is fixed by an assumed volume for each oxide, which the added thickness mostly repeats.", "note": "This is one small glass. Its step scatters from glass to glass by 0.6 to 1.2 V, depending on the layer, so only the mean of many is a prediction. A state's shares are as the DFT code divides it among the atoms, and another division would give other shares.", "zero_of_the_shifts": "The blank only adds HfO₂ to HfO₂, which should shift nothing, yet its vacuum step lies 0.26 ± 0.05 V from that of the stack with no layer, for an unknown cause. So the zero of these shifts is unsure by about that much, and those from the blank were mostly more negative than the measured ones.", "threshold_shift_of_all_cells_V": {"mean": -1.373, "standard_error": 0.101, "cells": 124, "mean_from_the_stack_with_no_layer": -1.105}, "r2SCAN": {"vacuum_step_hafnia_less_silica_eV": -0.023, "slab_gap_eV": 4.277, "highest_filled_state_shares": {"O": 0.96, "Si": 0.0, "Hf": 0.04, "Cs": 0.0, "Be": 0.0}, "lowest_empty_state_shares": {"O": 0.66, "Si": 0.28, "Hf": 0.01, "Cs": 0.03, "Be": 0.01}, "threshold_shift_V": -1.603, "largest_force_left_eV_per_angstrom": 0.093, "dopants": {"Be": {"effective_coordination_number": 2.99, "oxygen_bond_angstrom": 1.544, "share_of_its_oxygens_on_Si": 0.64, "share_of_its_oxygens_on_Hf": 0.45}, "Cs": {"effective_coordination_number": 6.62, "oxygen_bond_angstrom": 3.125, "share_of_its_oxygens_on_Si": 0.64, "share_of_its_oxygens_on_Hf": 0.39}}, "Si_O_Si_bridges": 44, "oxygens_on_one_Si": 8, "O_O_bonds": 0}, "structure_from_the_learned_potentials": {"cell_angstrom": [10.5, 10.5, 29.0], "elements": "O O O Si O Si Si Si O O O O O O Si O Si Si O O O O O O Si O Si O O Si Si Si O Si O O O Si Si O O O O O O O O Si O O O Si O Si O O O O O O Si O Si O Si O Si O Si O Si O O O O O O O Hf O O O O O O Hf Hf Hf O Hf O Hf O O Hf O O O O O O O O O O Hf O O Hf O O O O Hf O Hf Hf O O O O Hf O Hf O O Hf O O O Hf Hf O O Hf Hf Hf Hf O Hf Hf O O Hf Cs O Cs Cs Cs O Be O Be Be O Be O O", "tags": "10100011111111100111100011000101010111110011101110101110000000100111000011211211212212221111122212121121122211221111222221211221111121222221222111111111111111", "positions_angstrom": [[3.728, 7.594, 10.745], [4.009, 0.845, 5.758], [1.363, 1.494, 12.118], [4.506, 9.771, 5.873], [3.148, 3.468, 6.226], [2.521, 4.906, 6.822], [3.325, 4.697, 9.718], [9.168, 2.975, 9.27], [5.345, 9.452, 12.572], [9.497, 6.815, 12.862], [0.522, 4.594, 12.574], [9.907, 10.336, 12.964], [9.975, 5.758, 10.539], [7.855, 8.965, 11.872], [8.289, 3.135, 13.881], [4.399, 2.02, 8.118], [7.486, 9.611, 6.065], [4.293, 1.895, 9.752], [7.792, 2.656, 15.337], [3.384, 0.695, 10.318], [7.458, 0.853, 12.193], [7.993, 0.663, 5.923], [10.472, 0.589, 6.308], [8.596, 8.468, 5.65], [6.304, 8.953, 11.417], [6.178, 7.302, 11.284], [9.773, 7.464, 6.206], [3.448, 8.718, 5.162], [9.188, 4.302, 8.336], [2.655, 0.607, 11.808], [3.411, 1.947, 6.821], [10.117, 5.478, 13.651], [0.634, 7.739, 5.317], [0.496, 4.557, 10.926], [2.069, 1.305, 7.479], [2.278, 9.521, 11.802], [1.238, 7.287, 11.849], [8.329, 10.133, 12.883], [10.157, 7.123, 11.415], [8.024, 2.845, 10.379], [2.666, 6.396, 6.114], [0.243, 10.16, 8.704], [9.764, 8.307, 10.379], [3.381, 3.168, 10.132], [1.96, 5.108, 10.459], [9.349, 5.873, 6.134], [5.979, 9.635, 9.933], [2.261, 8.173, 10.943], [1.661, 8.148, 9.448], [8.902, 1.745, 8.202], [5.637, 2.058, 10.655], [9.834, 4.478, 6.847], [4.714, 5.308, 10.311], [7.022, 2.24, 11.49], [0.046, 3.193, 10.16], [1.863, 9.152, 7.002], [10.144, 7.732, 7.783], [6.03, 9.548, 5.292], [9.42, 3.087, 6.042], [0.948, 4.583, 6.996], [9.185, 1.55, 6.602], [3.348, 5.159, 8.179], [5.07, 6.877, 10.218], [7.209, 9.273, 7.628], [2.166, 7.961, 5.888], [6.996, 3.248, 12.785], [0.152, 8.581, 9.051], [8.772, 4.692, 14.071], [1.078, 0.036, 7.364], [4.611, 9.432, 7.471], [5.838, 8.989, 8.426], [5.655, 7.423, 8.814], [0.479, 9.618, 17.948], [5.378, 0.303, 14.898], [1.627, 4.394, 23.786], [7.884, 9.623, 14.393], [8.328, 2.172, 18.37], [4.066, 0.885, 23.835], [9.806, 0.954, 18.21], [0.532, 0.873, 20.062], [1.662, 2.648, 21.829], [9.506, 2.337, 13.26], [1.626, 0.894, 23.782], [6.879, 7.889, 23.786], [8.75, 9.968, 19.235], [5.504, 4.389, 22.312], [0.256, 4.391, 22.31], [8.172, 6.138, 23.41], [0.062, 4.36, 20.206], [5.083, 2.585, 19.542], [5.812, 0.863, 20.258], [9.636, 6.001, 19.5], [5.582, 8.228, 20.028], [4.069, 4.387, 23.836], [5.503, 0.887, 22.313], [9.317, 0.89, 23.838], [5.954, 10.04, 18.022], [1.664, 9.639, 21.828], [10.193, 6.577, 17.631], [9.32, 4.389, 23.836], [4.794, 8.483, 16.351], [8.132, 7.434, 19.24], [9.635, 2.642, 22.02], [3.263, 2.093, 19.36], [8.061, 4.928, 18.619], [8.17, 9.637, 23.411], [9.64, 9.642, 22.022], [4.387, 2.637, 22.022], [6.905, 9.737, 19.791], [2.858, 7.759, 19.588], [6.914, 6.14, 21.827], [9.638, 6.14, 22.017], [0.185, 7.804, 20.12], [3.594, 5.904, 19.876], [6.652, 5.17, 16.458], [7.39, 3.417, 17.14], [8.169, 2.639, 23.413], [4.389, 9.636, 22.02], [6.915, 9.634, 21.829], [6.878, 4.391, 23.783], [1.628, 7.888, 23.78], [4.369, 8.61, 18.324], [1.665, 6.136, 21.824], [9.268, 8.496, 17.786], [5.133, 4.474, 20.22], [4.389, 6.137, 22.02], [0.253, 0.893, 22.312], [7.434, 7.918, 16.823], [3.042, 10.02, 18.493], [2.424, 4.634, 19.123], [1.532, 9.399, 19.638], [1.464, 2.891, 19.571], [9.32, 7.888, 23.832], [0.69, 2.351, 17.846], [0.256, 7.888, 22.308], [5.507, 7.887, 22.313], [2.92, 6.136, 23.408], [2.919, 2.639, 23.411], [4.069, 7.886, 23.836], [6.749, 6.376, 17.974], [2.92, 9.636, 23.41], [6.912, 2.638, 21.83], [6.876, 0.888, 23.783], [6.4, 9.684, 16.084], [6.579, 6.639, 14.056], [8.767, 10.292, 16.649], [3.504, 3.834, 13.238], [3.168, 1.564, 16.375], [2.239, 8.578, 14.646], [4.747, 6.452, 18.313], [10.477, 1.275, 12.746], [3.699, 0.948, 12.994], [4.901, 0.116, 13.467], [10.38, 6.775, 16.065], [9.942, 8.224, 15.745], [9.12, 9.46, 15.36], [5.626, 2.773, 17.691], [0.454, 5.89, 14.948]]}, "structure_after_r2SCAN": {"cell_angstrom": [10.5, 10.5, 29.0], "elements": "O O O Si O Si Si Si O O O O O O Si O Si Si O O O O O O Si O Si O O Si Si Si O Si O O O Si Si O O O O O O O O Si O O O Si O Si O O O O O O Si O Si O Si O Si O Si O Si O O O O O O O Hf O O O O O O Hf Hf Hf O Hf O Hf O O Hf O O O O O O O O O O Hf O O Hf O O O O Hf O Hf Hf O O O O Hf O Hf O O Hf O O O Hf Hf O O Hf Hf Hf Hf O Hf Hf O O Hf Cs O Cs Cs Cs O Be O Be Be O Be O O", "tags": "10100011111111100111100011000101010111110011101110101110000000100111000011211211212212221111122212121121122211221111222221211221111121222221222111111111111111", "positions_angstrom": [[3.709, 7.61, 10.742], [4.009, 0.845, 5.758], [1.319, 1.539, 12.048], [4.506, 9.771, 5.873], [3.148, 3.468, 6.226], [2.521, 4.906, 6.822], [3.309, 4.709, 9.724], [9.16, 2.982, 9.271], [5.32, 9.502, 12.554], [9.474, 6.85, 12.841], [0.504, 4.634, 12.579], [9.893, 10.381, 12.853], [9.965, 5.774, 10.53], [7.832, 8.999, 11.82], [8.261, 3.184, 13.87], [4.399, 2.02, 8.118], [7.486, 9.611, 6.065], [4.272, 1.912, 9.746], [7.732, 2.756, 15.324], [3.349, 0.711, 10.272], [7.447, 0.888, 12.115], [7.993, 0.663, 5.923], [10.472, 0.589, 6.308], [8.596, 8.468, 5.65], [6.275, 8.987, 11.406], [6.148, 7.336, 11.283], [9.773, 7.464, 6.206], [3.448, 8.718, 5.162], [9.188, 4.302, 8.336], [2.614, 0.647, 11.759], [3.411, 1.947, 6.821], [10.094, 5.529, 13.649], [0.634, 7.739, 5.317], [0.478, 4.573, 10.934], [2.069, 1.305, 7.479], [2.243, 9.559, 11.765], [1.228, 7.309, 11.836], [8.316, 10.177, 12.815], [10.147, 7.141, 11.405], [7.987, 2.901, 10.345], [2.666, 6.396, 6.114], [0.243, 10.16, 8.704], [9.754, 8.318, 10.366], [3.352, 3.179, 10.115], [1.939, 5.118, 10.449], [9.349, 5.873, 6.134], [5.952, 9.658, 9.914], [2.244, 8.198, 10.933], [1.656, 8.149, 9.432], [8.902, 1.745, 8.202], [5.612, 2.097, 10.639], [9.834, 4.478, 6.847], [4.695, 5.325, 10.317], [7.0, 2.286, 11.465], [0.03, 3.204, 10.167], [1.863, 9.152, 7.002], [10.144, 7.732, 7.783], [6.03, 9.548, 5.292], [9.42, 3.087, 6.042], [0.948, 4.583, 6.996], [9.185, 1.55, 6.602], [3.348, 5.159, 8.179], [5.052, 6.892, 10.22], [7.209, 9.273, 7.628], [2.166, 7.961, 5.888], [6.984, 3.286, 12.758], [0.146, 8.586, 9.051], [8.749, 4.739, 14.038], [1.078, 0.036, 7.364], [4.611, 9.432, 7.471], [5.838, 8.989, 8.426], [5.655, 7.423, 8.814], [0.398, 9.773, 17.847], [5.404, 0.502, 14.804], [1.526, 4.569, 23.673], [7.855, 9.694, 14.314], [8.244, 2.309, 18.301], [3.965, 1.06, 23.722], [9.725, 1.103, 18.105], [0.438, 1.052, 19.95], [1.561, 2.822, 21.716], [9.478, 2.371, 13.259], [1.525, 1.069, 23.669], [6.778, 8.064, 23.673], [8.657, 10.126, 19.137], [5.403, 4.563, 22.199], [0.155, 4.566, 22.197], [8.071, 6.312, 23.297], [-0.036, 4.519, 20.098], [4.981, 2.75, 19.473], [5.702, 1.011, 20.146], [9.491, 6.155, 19.476], [5.468, 8.374, 19.924], [3.968, 4.562, 23.723], [5.402, 1.061, 22.2], [9.216, 1.065, 23.725], [5.866, 10.186, 17.929], [1.563, 9.814, 21.715], [10.076, 6.68, 17.595], [9.219, 4.564, 23.723], [4.709, 8.67, 16.233], [8.006, 7.613, 19.184], [9.534, 2.817, 21.907], [3.166, 2.271, 19.245], [7.927, 5.075, 18.596], [8.069, 9.812, 23.298], [9.539, 9.817, 21.909], [4.286, 2.812, 21.91], [6.811, 9.881, 19.69], [2.752, 7.938, 19.472], [6.813, 6.315, 21.714], [9.537, 6.314, 21.904], [0.068, 7.988, 19.995], [3.502, 6.089, 19.773], [6.602, 5.338, 16.409], [7.312, 3.576, 17.108], [8.068, 2.814, 23.3], [4.288, 9.811, 21.907], [6.814, 9.808, 21.716], [6.778, 4.566, 23.67], [1.527, 8.063, 23.667], [4.268, 8.783, 18.206], [1.564, 6.311, 21.711], [9.197, 8.63, 17.744], [5.043, 4.662, 20.105], [4.288, 6.312, 21.907], [0.152, 1.068, 22.2], [7.35, 8.057, 16.756], [2.947, 10.195, 18.376], [2.34, 4.811, 19.048], [1.451, 9.568, 19.535], [1.365, 3.061, 19.46], [9.219, 8.062, 23.72], [0.602, 2.51, 17.731], [0.155, 8.063, 22.195], [5.406, 8.061, 22.2], [2.819, 6.311, 23.295], [2.818, 2.814, 23.298], [3.968, 8.061, 23.724], [6.64, 6.54, 17.928], [2.819, 9.81, 23.297], [6.811, 2.812, 21.717], [6.775, 1.063, 23.67], [6.35, 9.831, 16.004], [6.585, 6.728, 14.035], [8.695, 10.42, 16.556], [3.534, 3.906, 13.252], [3.09, 1.73, 16.303], [2.163, 8.718, 14.646], [4.616, 6.629, 18.173], [10.44, 1.321, 12.69], [3.669, 1.011, 12.917], [4.888, 0.214, 13.407], [10.297, 6.868, 16.044], [9.868, 8.31, 15.692], [9.053, 9.542, 15.312], [5.538, 2.95, 17.624], [0.406, 5.963, 14.951]]}, "run_times": ["melt and quench of 2 cells with the learned potential PET-MAD, 64 runs (158 atoms): 2,095 to 4,221 s each on 4 vCPUs (AMD EPYC, Intel Xeon).", "r²SCAN relaxation, 125 runs (158 atoms): 93 to 1,151 s each on 16 vCPUs (AMD EPYC, Intel Xeon).", "HSE06 single point, 4 runs (158 atoms): 336 to 896 s each on 16 vCPUs (AMD EPYC, Intel Xeon)."]}